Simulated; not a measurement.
{"series": "C in place of Al at the dislocations of AlP", "what_changes": "the dislocation", "about": "These values are gathered from the members' own records, and the series may have further members that aren't given here. A pair of members is compared in the methods that have both. The methods disagree on it if two put it in opposite orders, each by more than any stated margin, and it's otherwise too close to tell if one is within that margin. Signs are counted likewise. A percentage is null where the mean size is within the margin. Agreement between methods doesn't show that they're right.", "quantities": [{"quantity": "the binding energy at the best place found, with the Fermi level at mid-gap unless a note says otherwise, in eV (positive for attraction)", "methods_and_checks": ["Plane-wave PAW DFT, on periodic arrays of dislocations 1 to 4 nm apart. r²SCAN relaxed the structures, and the other methods are single points. This kind of calculation missed its small check against measurements. In Si, r²SCAN binds neutral O 44% and neutral B 90% more strongly than measured, and neutral Au 53% more weakly, though measurements average over sites. A weaker check of sites, mostly against images of nitride alloys, passed with 9 of 10: in eight cases in GaN, AlN and diamond (four from one experiment) r²SCAN puts the solute on the observed side of the core, as its size alone would, and in GaN it picks the dislocation that gathers more Al, but not the one that gathers more Mg. Binding energies in other hosts, and the charge levels, are unchecked."], "members": [{"member": "30° Shockley partial (Al core)", "note": "Its charge is +1 at the core and +1 in the perfect crystal. Its Fermi level is 55% of the way up the gap. The guest has left its site and is bonded to Al, as when it changes places with a neighbour, both at the core and in the perfect crystal. In HSE06 the clean cell would itself take up charge at that Fermi level, so the neutral line isn't the true reference there. Its record lists other doubts.", "r²SCAN": 2.43, "HSE06": 2.41, "dielectric-dependent r²SCAN hybrid": 2.51}, {"member": "30° Shockley partial (P core)", "note": "Its charge is +1 at the core and +1 in the perfect crystal. The guest has left its site and is bonded to Al, as when it changes places with a neighbour, both at the core and in the perfect crystal. In r²SCAN the clean cell would itself take up charge at that Fermi level, so the neutral line isn't the true reference there. Its record lists other doubts.", "r²SCAN": 0.77, "HSE06": 0.78, "dielectric-dependent r²SCAN hybrid": 0.8}], "agreement": {"margin": 0.03, "all methods": {"on_each_member's_sign": {"agree": 2, "disagree": 0}, "on_each_pair's_order": {"agree": 1, "disagree": 0}}, "HSE06 against r²SCAN": {"on_each_member's_sign": {"agree": 2, "disagree": 0}, "on_each_pair's_order": {"agree": 1, "disagree": 0}, "mean_difference": -0.005, "mean_absolute_difference_as_percent_of_the_mean_size": 0.9, "mean_absolute_difference_in_changes_between_members_as_percent_of_their_mean_size": 1.8}, "dielectric-dependent r²SCAN hybrid against r²SCAN": {"on_each_member's_sign": {"agree": 2, "disagree": 0}, "on_each_pair's_order": {"agree": 1, "disagree": 0}, "mean_difference": 0.055, "mean_absolute_difference_as_percent_of_the_mean_size": 3.4, "mean_absolute_difference_in_changes_between_members_as_percent_of_their_mean_size": 3.0}}}]}